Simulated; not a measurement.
{"formula": "Mg3Al2Si3O12", "space_group": "Ia-3d", "property": "a calculation that gave no result", "of": "a U for most anions' p and metals' d shells, and the gap", "method": {"name": "ACBN0, starting from the crystal as relaxed in r²SCAN", "program": "Octopus 16.4", "in_general": "ACBN0 gives most anions' p shells and most metals' filled or filling d shells a U, from their Hartree–Fock energy, self-consistently in PBEsol without spin–orbit coupling. Its orbitals aren't orthogonalised, which can change gaps by 1 eV. A magnet starts from its ground state's order, and its orbitals' states aren't searched. On 67 crystals, four magnetic, our tests missed measured gaps by 0.5 eV on average, and by up to 2.4. Our own scripts read the gaps from them."}, "notes": ["Its times may leave out other runs that it had begun."], "structure": {"cell": {"a": 11.449}, "sites": [["Mg", "24c", 0.125, 0, 0.25], ["Al", "16a", 0, 0, 0], ["Si", "24d", 0.375, 0, 0.25], ["O", "96h", 0.033, 0.5506, 0.3467]], "relaxed_in": "r²SCAN", "starting_structure": "a measured one from the Crystallography Open Database"}, "notes_on_the_results": {"notes": ["The calculation was stopped at our limit on time or memory, which doesn't show that ACBN0 fails here."]}, "run_times": {"this_calculation": ["Octopus, PBEsol ACBN0 self-consistent DFT+U ground state, unfinished (80 atoms, 2×2×2 k-mesh, 58×58×58 real-space grid): 5.8 h on 32 vCPUs (Intel Xeon)."]}}